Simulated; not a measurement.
{"formula": "AlN", "space_group": "Fm-3m", "property": "point defect", "of": {"defect": "Tm on Al's site"}, "method": {"name": "HSE06 supercell at one k-point, with the atoms held where r²SCAN left them after a search in PBEsol, and corrected for its size, with the 4f electrons of Tm held in the core, as many as Tm³⁺ has", "program": "VASP 6.6.1, with our DFT code for the band gap and the permittivities, and pydefect 0.10.1 for the correction", "known_error": "This sort of defect wasn't checked systematically, but donors' levels deeper than 0.1 eV were 0.3 eV from measured ones on average, and anion vacancies' 0.5 eV; any level at which the 4f shell of Tm gains or loses an electron is missing, and so is any charge that needs one."}, "notes": ["The 4f electrons of Tm are held in the core, so any band edge, level or trapping that they would bring is left out.", "An electron that might trap itself beside it wasn't sought. Only the nearest neighbours are listed, so longer bonds may be left out.", "The remaining notes are on the crystal's structure and ground state.", "A real form can lie above another if it is made at high pressure or temperature. DFT can also misrank two forms, as r²SCAN puts rutile above anatase, and hcp Co above bcc.", "The gap in r²SCAN is typically 20 to 30% too narrow, by our tests."], "caution": "Some of these results are doubtful; see the notes after them.", "values": {"host_band_gap_eV": 6.06, "stable_charges": [0, -1], "transition_levels": [{"charges": "0/-1", "above_valence_band_eV": 5.66, "below_conduction_band_eV": 0.39}]}, "structure": {"cell": {"a": 4.038}, "sites": [["Al", "4a", 0, 0, 0], ["N", "4b", 0.5, 0.5, 0.5]], "relaxed_in": "r²SCAN", "starting_structure": "a calculated one from the Materials Project"}, "ground_state": {"method": "r²SCAN", "program": "our DFT code", "energy_above_hull_meV_per_atom": 169, "magnetic_order": "none"}, "notes_on_the_results": {"notes": ["Charges from +2 to −4 were calculated, in a supercell of 78 atoms whose images lie 9.5 Å apart. There, at one mean-value k-point, away from Γ, VASP relaxed 25 defect structures with PBEsol, and then, with r²SCAN, the best at each charge that the defect held. A relaxation stops, often at its first step in the second functional, once it is predicted to gain under 4 meV more in the first or 8 meV in the second, and that gain is counted. One that runs out of steps may have up to 50 meV left. The size correction (after Kumagai and Oba) uses a static permittivity of 17.9.", "VASP then ran HSE06 on three of the defect's structures and on the perfect cell, with the atoms held. Those are the states that were stable in r²SCAN or might become so, and the hybrid hasn't tested any other charge. The valence-band top is the perfect cell's highest level, moved by r²SCAN's step from its k-point to the true top, and the gap of 6.1 eV is HSE06's by our DFT code.", "As the Fermi level rises through the gap, the defect's charge goes from 0 to −1. (0/−1) lies 5.66 eV above the valence-band top and 0.39 eV below the conduction-band bottom. No positive state was found to be stable in the gap.", "Counting from the valence-band top, the study from r²SCAN's energies, in the same gap, has (0/−1) at 5.83 eV.", "At a charge of 0, it has 6 N at 2.16 Å, where Al had 6 N at 2.02 Å. At a charge of −1, with one unpaired electron and 87% of the atoms' spin on one Tm, it has 6 N at 2.17 to 2.22 Å, where Al had 6 N at 2.02 Å.", "HSE06 often makes so wide a gap too narrow, by a few tenths of an eV or, in the widest, by over 2 eV, so levels may lie further from one edge or both than is given, and one just inside the true gap may be missed.", "The remaining notes are on the crystal's structure and ground state.", "The crystal lies 169 meV per atom above another structure of this formula, a measured one (COD 9008860) in space group P6_3mc."]}, "run_times": {"this_property": ["Our DFT code, r²SCAN single point (2 atoms, 8×8×8 k-mesh): 4 s on 4 vCPUs (Intel Xeon).", "Our DFT code, HSE06 single point with band energies (2 atoms, 7×7×7 k-mesh, bands at 1 k-point): 4 s on 16 vCPUs (AMD EPYC).", "Our DFT code, r²SCAN single point with band energies (2 atoms, 10×10×10 k-mesh, bands at 4 k-points): 2 s on 4 vCPUs (AMD EPYC).", "Our DFT code, r²SCAN DFPT Γ-point phonons, permittivity and Born charges with their ground state (2 atoms, 8×8×8 k-mesh, further k-points of its own for the field's response): 5 s on 4 vCPUs (AMD EPYC).", "pydefect, finite-size charge corrections, 32 runs: 2 to 3 s each on 4 vCPUs, summing to 85 s.", "Its runs, timed or not, include those on the perfect crystal, and the semilocal search for the defect's structures."]}}